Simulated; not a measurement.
{"fragment": "WF", "formula": "WF", "face": "tetragonal WSi₂(112)", "about": "Part of a network of reactions for the thermal atomic layer deposition of WSi2 on itself. The slab was cut from the crystal at rev-vdW-DF2's lattice (a = 3.226, c = 7.858 Å), and is 8.4 Å thick, with its lowest 57% of atoms held and Si outermost. In rev-vdW-DF2 it had the lowest surface energy of 19 endings of 9 low-index faces that aren't polar, each in its smallest cell, at chemical potentials midway between those of the film's equilibria with its two neighbouring solids. In rev-vdW-DF2's tests of this slab with Cl, CO and an adatom, a finer k-mesh than the energies' moved an energy of adsorption by up to 0.005 eV (0.3%), a wider cell (where the site was the same) by 0.04 eV (2.4%), and more held layers by 0.09 eV (5.5%), where the percentages are of those energies' mean size. Its outer atoms shift off their symmetric places, in patterns that lie within 0.02 eV a cell of one another. The film is taken to be this form of the crystal, though it may grow in another, or be amorphous.", "method": "Plane-wave PAW DFT. rev-vdW-DF2 made the structures and vibrations, from starts that learned potentials proposed, and r²SCAN+rVV10, optB88-vdW and RPBE are single points on those structures. optB88-vdW is close kin to rev-vdW-DF2, so their agreement shows little, and RPBE has no dispersion, so it binds large fragments too weakly. A star marks what is adsorbed. Each fragment is alone in its cell on a clean face, where a film that grows is crowded and rough. Energies are electronic, with no zero-point energy unless they say so. The slab is W24Si60, with its lowest 48 atoms held, in a cell of 1.24 nm² by 25 Å, with a dipole correction. Its k-mesh is 2×2 shifted for structures and 3×3 for energies, which are extrapolated from a Gaussian smearing of 0.2 eV. Each energy had a search for lower electronic states. rev-vdW-DF2's also tested for a magnet, and the other methods have spin only where it found one. Free molecules and solids were relaxed in rev-vdW-DF2 too, in cells and meshes of their own, and each method has one cutoff for them and the slab. Atoms count as bonded within 1.22 times the sum of their covalent radii plus 0.1 Å, and hollows of different stacking aren't told apart. Wavenumbers are with the slab held still, so by the reduced mass the stretch of a bond to one of its atoms is too low, by up to about half where that atom is much the lighter.", "search": "The learned potential PET-MAD relaxed 40 starts, which were made by docking it at random sites. It then tried 16 changes to the lowest. Another learned potential relaxed 48 more starts. DFT relaxed 2 of the proposed structures.", "known_errors": ["Against 9 binding energies of H, O and small molecules on Ru, Rh and Ir, derived from measurements, the mean absolute error was 0.33 eV (29% of the mean size) in rev-vdW-DF2, 0.49 (43%) in r²SCAN+rVV10, 0.33 (29%) in optB88-vdW and 0.29 (25%) in RPBE. In rev-vdW-DF2, all of them were too strong. RPBE's error is mostly that of NH₃ and two alkanes, which it binds too weakly or not at all. In rev-vdW-DF2, 7 differences between them of over 0.2 eV (0.61 on average) were 25% off, and 100% had the right sign. So rev-vdW-DF2 missed our pass mark (0.2 eV and 25%, with differences under 50% off and 85% right in sign). Trends between faces are barely tested. No measured case had a halogen, a precursor or a large ligand, or was on Mo or a compound.", "In all 26 whole reactions that were checked against tabulated enthalpies (of metal halides, carbonyls and RuO₄), all four methods put the way from the gaseous precursor to the film too far uphill, by a mean 1.6 to 1.9 eV a molecule (47% to 57% of the mean size). Their spread doesn't show this error, and how it's shared among the steps is unknown.", "A random 75 early fragments were searched again, about three times as hard and from another seed. In rev-vdW-DF2 that found a state over 0.1 eV lower (3% of a mean formation energy) in 6 of them, by at most 0.8 eV. The larger ones among them had had about 50 to 65 starts on PET-MAD, where later ones have 112."], "formation_energy_eV": {"reaction": "W(solid) + HF(g) → WF* + 0.5 H2(g)", "rev-vdW-DF2": -0.8, "r²SCAN+rVV10": -0.91, "optB88-vdW": -0.88, "RPBE": -0.83, "range": "0.11 eV, 13% of their mean size (0.11 eV without RPBE)", "signs": "agree"}, "in_rev-vdW-DF2": {"bonded": "W to 5 Si and 2 W", "bonds_to_the_slab_Å": {"W1–Si(s)": [2.49, 2.51, 2.52, 2.6, 2.62], "W1–W(s)": [3.23, 3.23]}, "own_bonds_Å": {"W1–F2": 1.88}, "bader_charge_e": 0.01, "bader_charges_e": {"W1": 0.65, "F2": -0.63}, "work_function_eV": {"clean": 4.63, "with_it": 4.86}, "d_band_centre_of_the_bonded_atoms_when_clean_eV": -0.31, "largest_move_of_a_slab_atom_Å": 0.3, "wavenumbers_cm-1": "85 94 139 141 164 622", "poses_and_their_eV_above_it_on_the_structures_mesh": [["W to 5 Si and 2 W", 0.0], ["W to 4 Si and 1 W", 1.53]], "structure_Å": "W1 0.00 0.00 0.77; F2 0.00 -0.01 2.65; Si(s) 0.00 0.01 -1.84; W(s) -0.78 2.44 -1.19; W(s) 2.45 -0.76 -1.19; Si(s) -1.59 -1.60 -0.51; Si(s) 1.59 1.58 -0.32; Si(s) -2.27 0.80 0.04; Si(s) 0.81 -2.27 0.04"}, "run_times": ["a search for a fragment's poses with the learned potential PET-MAD (86 atoms): 208 s on 16 vCPUs (AMD EPYC).", "relaxations with a learned potential, and not DFT (86 atoms): 8 s on one shared H100.", "rev-vdW-DF2 relaxation of a slab, 3 runs (84 to 86 atoms): 26 to 136 s each on 16 vCPUs (AMD EPYC).", "rev-vdW-DF2 single point on a slab, with a search for lower electronic states, 3 runs (84 to 86 atoms): 16 to 252 s each on 16 vCPUs (AMD EPYC).", "r²SCAN+rVV10 single point on a slab, with a search for lower electronic states, 2 runs (84 to 86 atoms): 82 to 90 s each on 16 vCPUs (AMD EPYC).", "optB88-vdW single point on a slab, with a search for lower electronic states, 2 runs (84 to 86 atoms): 29 to 47 s each on 16 vCPUs (AMD EPYC).", "RPBE single point on a slab, with a search for lower electronic states, 2 runs (84 to 86 atoms): 19 to 37 s each on 16 vCPUs (AMD EPYC).", "rev-vdW-DF2 force constants of an adsorbate by finite differences in the DFT code (86 atoms): 271 s on 16 vCPUs (Intel Xeon)."]}